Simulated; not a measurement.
{"material": "amorphous As₂₃Te₄₁Se₃₆", "nominal_atomic_percent": {"As": 23.0, "Se": 36.0, "Te": 41.0}, "how_its_cells_were_made": "A learned potential (a NEP) cooled 6 melts of about 100 atoms (starting temperature 1200 K) at 0.7 K/ps, under 0.3 GPa, and another, PET-MAD, annealed them. VASP, in r²SCAN+rVV10 without spin, then relaxed each glass's atoms and volume at 0 K. The melts were cooled under a load, which was chosen to bring six trial glasses near their measured densities. So fast a quench leaves more disorder than a real glass has, and the composition may really crystallise or unmix.", "cell": "Number 1 of 6. One cell's values scatter about the glass's.", "atoms_in_the_cell": {"As": 22, "Se": 35, "Te": 40}, "structure": {"method": "A learned potential's quench, last relaxed in r²SCAN+rVV10 by our DFT code.", "cubic_cell_side_angstrom": 14.665, "positions_angstrom": {"As": [[11.95, 4.6, 3.88], [7.77, 0.73, 12.62], [2.95, 8.32, 12.36], [8.11, 1.15, 7.25], [13.02, 5.0, 0.25], [9.97, 8.21, 7.59], [7.1, 4.49, 12.78], [4.37, 0.14, 14.1], [4.4, 4.22, 10.14], [12.93, 14.16, 14.55], [8.61, 4.11, 5.11], [11.61, 14.55, 3.64], [10.48, 13.85, 0.12], [5.34, 10.06, 4.91], [9.36, 6.57, 10.5], [2.87, 7.62, 3.45], [10.08, 1.78, 10.11], [8.7, 11.38, 4.66], [5.21, 3.0, 13.37], [6.49, 0.9, 3.94], [13.42, 6.78, 12.11], [6.61, 12.96, 1.69]], "Se": [[10.37, 11.78, 13.57], [14.2, 2.26, 4.95], [5.78, 13.26, 3.93], [9.5, 14.41, 11.28], [11.61, 5.39, 12.85], [0.08, 3.88, 2.19], [6.84, 4.32, 10.38], [3.91, 6.42, 9.24], [8.44, 6.49, 5.19], [10.45, 0.88, 7.91], [6.15, 10.11, 2.52], [8.49, 9.93, 2.73], [7.19, 0.72, 1.64], [4.87, 13.76, 11.94], [2.16, 10.47, 11.72], [4.64, 7.73, 5.13], [3.62, 4.56, 12.39], [4.39, 12.71, 0.59], [10.42, 12.9, 2.36], [7.38, 9.92, 6.16], [10.93, 10.61, 4.99], [14.28, 13.45, 8.88], [5.54, 3.73, 0.99], [7.99, 7.31, 8.68], [3.36, 1.15, 2.72], [2.07, 9.95, 3.8], [8.83, 2.85, 13.1], [13.08, 0.78, 1.94], [0.28, 5.94, 13.83], [8.73, 0.72, 4.97], [10.9, 4.07, 5.92], [4.17, 9.05, 14.38], [12.94, 7.18, 1.54], [11.34, 6.97, 9.19], [7.71, 3.55, 7.29]], "Te": [[7.91, 10.69, 10.3], [3.65, 4.67, 3.91], [4.55, 14.59, 6.93], [12.77, 10.26, 10.76], [13.23, 11.28, 1.99], [14.55, 10.11, 12.91], [1.22, 10.61, 1.46], [10.32, 3.58, 2.03], [6.84, 6.48, 2.95], [1.72, 0.48, 13.94], [13.65, 8.11, 4.75], [12.7, 1.79, 10.72], [5.02, 6.28, 0.52], [7.7, 7.98, 13.7], [12.86, 12.71, 5.25], [0.77, 7.62, 8.67], [5.98, 12.3, 9.06], [2.39, 3.46, 1.54], [6.2, 10.36, 13.5], [13.43, 9.03, 7.36], [3.87, 10.64, 8.32], [0.54, 14.55, 5.62], [1.7, 1.39, 11.33], [3.26, 2.27, 6.16], [1.8, 3.32, 8.25], [1.33, 5.97, 4.82], [11.67, 9.82, 0.18], [1.67, 14.04, 3.09], [13.78, 3.17, 7.27], [5.9, 1.14, 10.74], [1.89, 13.63, 10.04], [14.46, 5.44, 10.03], [5.03, 8.15, 10.73], [9.82, 8.72, 12.08], [12.6, 13.03, 10.75], [11.15, 7.16, 3.47], [9.98, 10.75, 8.48], [12.43, 1.93, 13.45], [9.08, 5.99, 1.32], [3.04, 12.35, 6.2]]}}, "density": {"method": "The volume that VASP's r²SCAN+rVV10 gave after the learned potential's quench.", "known_error": "It was about 4% under the measured density in 32 chalcogenide glasses and films.", "g_per_cm3": 5.01}, "thermal_conductivity": {"method": "Calculated by the harmonic theory of Allen and Feldman, in r²SCAN+rVV10 without spin, by our plane-wave PAW DFT code. That relaxed the cell's atoms again at its volume, to 0.003 eV/Å, and found its force constants by perturbation theory, at 300 eV and Γ. They were interpolated to 4×4×4 wavevectors, with the long-ranged forces of the Born charges. A mode's diffusivity sums its couplings to the others by the heat flux, and we gave that sum's delta function a Gaussian's standard deviation of 0.32 meV, which is four spacings of the lower half of the modes. The modes have Bose–Einstein statistics, and the structure is frozen at every temperature. Anharmonicity, the long free paths of sound waves, any electrons' heat and a film's interfaces are left out.", "known_error": "It usually reads low, and it failed its check on changes. For about 35 chalcogenide glasses and films at room temperature, it gave a median of about 0.75 of the measured value, and 0.6 to 1.15 for eight in ten. Most bulk selenides read about 0.7, as did Ge₂Sb₂Te₅, the best-measured film, while one laboratory's films and two Te-rich glasses mostly read high. It followed the changes among bulk Ge–Ga–Se glasses, but among like tellurides it did worse than assuming none. Other temperatures are unchecked, and many such glasses soften or crystallise below 600 K.", "at_300_k_w_per_m_k": 0.129, "along_x_y_and_z_at_300_k_w_per_m_k": [0.137, 0.12, 0.129], "by_temperature_w_per_m_k": {"100 K": 0.121, "150 K": 0.126, "200 K": 0.127, "250 K": 0.128, "300 K": 0.129, "400 K": 0.129, "500 K": 0.129, "600 K": 0.129}}, "dielectric_response": {"method": "Perturbation theory in r²SCAN+rVV10 by our DFT code, on one shifted k-point, with the ions' part from the harmonic modes at Γ. One soft mode can dominate that part in a cell.", "known_error": "These weren't checked against measurements, and defect levels in a quenched cell's gap can inflate them. In 99 chalcogenide cells the electronic constant was a median 6% above that of a method in VASP, and the static one 9%. In this cell, the program warned that the k-points may be too few for this response.", "electronic_dielectric_constant": 13.0, "static_dielectric_constant": 23.8, "mean_born_charges_e": {"As": 1.75, "Se": -1.37, "Te": 0.24}}, "run_times": ["r²SCAN+rVV10 relaxation, perturbation theory with a field and Allen–Feldman sums in our DFT code (97 atoms): 1,510 s on 16 vCPUs (Intel Xeon)."]}